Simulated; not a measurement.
{"formula": "TiV3Ge2C2", "space_group": "P3m1", "property": "electric field gradients and quadrupole couplings", "method": {"name": "r²SCAN", "program": "dft", "known_error": "In our tests on 74 crystals, none a known magnet or with a U, 83 quadrupole couplings lay typically 10% from the measured ones, but small ones can be far off, and in four salts with nearly degenerate d orbitals Fe's Mössbauer splittings were mostly 1.6 to 3 times too large."}, "notes": ["The gradients are for atoms at rest. Vzz is the tensor's principal value of largest size. A coupling is the size of eQVzz/h, for the isotope's tabulated quadrupole moment Q (Stone, IAEA, INDC(NDS)-0833, 2021). A site's number counts its element's sites in the structure's order.", "The gradients are those of the magnetic state, whose order, uneven filling of the orbitals or slight distortion can give a site a gradient or an asymmetry that the structure's symmetry forbids. Where it makes a site's atoms differ, the largest is given. An NQR line leaves out the hyperfine field of that order, which would split it."], "caution": "Some of these results are doubtful; see the notes after them.", "values": {"sites": {"Ti": {"Vzz_1e21_V_per_m2": 1.79, "asymmetry": 0.0, "isotope": "49Ti", "quadrupole_coupling_size_MHz": 10.7, "highest_NQR_line_MHz": 2.29}, "V1": {"Vzz_1e21_V_per_m2": -0.5, "asymmetry": 0.0, "Vzz_axis": "along c", "isotope": "51V", "quadrupole_coupling_size_MHz": 0.631, "highest_NQR_line_MHz": 0.135}, "V2": {"Vzz_1e21_V_per_m2": -0.06, "asymmetry": 0.0, "Vzz_axis": "along c", "isotope": "51V", "quadrupole_coupling_size_MHz": 0.074, "highest_NQR_line_MHz": 0.016}, "V3": {"Vzz_1e21_V_per_m2": 0.37, "asymmetry": 0.0, "Vzz_axis": "along c", "isotope": "51V", "quadrupole_coupling_size_MHz": 0.469, "highest_NQR_line_MHz": 0.101}, "Ge1": {"Vzz_1e21_V_per_m2": -17.6, "asymmetry": 0.0, "isotope": "73Ge", "quadrupole_coupling_size_MHz": 83.4, "highest_NQR_line_MHz": 13.9}, "Ge2": {"Vzz_1e21_V_per_m2": -19.0, "asymmetry": 0.0, "isotope": "73Ge", "quadrupole_coupling_size_MHz": 89.9, "highest_NQR_line_MHz": 15.0}, "C1": {"Vzz_1e21_V_per_m2": 0.04, "asymmetry": 0.0}, "C2": {"Vzz_1e21_V_per_m2": 0.03}}}, "structure": {"cell": {"a": 3.02, "c": 12.25}, "sites": [["Ti", "1a", 0, 0, 0], ["V", "1a", 0, 0, 0.3283], ["V", "1b", "1/3", "2/3", 0.5013], ["V", "1b", "1/3", "2/3", 0.8165], ["Ge", "1a", 0, 0, 0.6586], ["Ge", "1b", "1/3", "2/3", 0.1693], ["C", "1c", "2/3", "1/3", 0.4145], ["C", "1c", "2/3", "1/3", 0.904]], "relaxed_in": "r²SCAN", "starting_structure": "a calculated one from the Open Quantum Materials Database"}, "ground_state": {"method": "r²SCAN", "program": "dft", "energy_above_hull_meV_per_atom": 5, "magnetic_order": "antiferromagnetic", "kind_of_order_is_decided_in_this_method": false}, "notes_on_the_results": {"notes": ["By Löwdin's projections, V1's d orbitals hold 3.93 electrons, and dxy + dx²−y² − (dxz + dyz)/2 − dz² is −0.09, with z along the axis of Vzz; V2's d orbitals hold 3.93 electrons, and dxy + dx²−y² − (dxz + dyz)/2 − dz² is −0.06, with z along the axis of Vzz; V3's d orbitals hold 3.90 electrons, and dxy + dx²−y² − (dxz + dyz)/2 − dz² is −0.03, with z along the axis of Vzz. These counts move charge from anions to cations, so they compare only between sites with like neighbours, and to about 0.03 electron. A positive imbalance makes Vzz more positive, but uneven p orbitals, which aren't counted, often outweigh it.", "At Ti, Ge1, Ge2, C1 and C2, a coarser mesh of k-points may change the gradient by up to a quarter, or by 0.04 × 10²¹ V/m² where it is small.", "At C2 the asymmetry comes out as 0.00. Only Vzz is given as a value, and it shows only that the gradient is near zero, since in a metal so small a one may be mostly the k-mesh's noise.", "The remaining notes are on the crystal's structure and ground state.", "The magnetic order is undecided, since the lowest states are too close to rank with confidence. DFT often gives a metal weak moments that the real one lacks, so this one's may not be real."]}, "run_times": {"this_property": ["r²SCAN single point with electric field gradients, 2 runs (16 atoms, spin-polarised): 43 s (512 k-points) and 1.8 min (1,089 k-points) on 16 vCPUs (AMD EPYC).", "r²SCAN single point (16 atoms, 512 k-points, spin-polarised): 58 s on 16 vCPUs (AMD EPYC).", "Together these used 55 vCPU-minutes."]}}